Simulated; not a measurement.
{"formula": "RuOClF", "space_group": "Imm2", "property": "a calculation that gave no result", "of": {"calculation": "magnetocrystalline anisotropy", "settings": {"functional": "r2SCAN", "self-consistent": false}}, "method": {"name": "magnetocrystalline anisotropy, for the crystal as relaxed in r²SCAN+rVV10", "program": "dft"}, "notes": ["The remaining notes are on the crystal's structure and ground state.", "Without a U, the gap in r²SCAN+rVV10 of a compound with moments on an open d shell can be several times too narrow.", "r²SCAN+rVV10 can choose the wrong magnetic order, or give one to a crystal that really has none."], "caution": "The crystal's structure or ground state is in some doubt; see the notes after the results.", "structure": {"cell": {"a": 3.34, "b": 3.649, "c": 9.752}, "sites": [["Ru", "2a", 0, 0, 0], ["O", "2b", 0, 0.5, 0.0063], ["Cl", "2b", 0, 0.5, 0.3372], ["F", "2b", 0, 0.5, 0.6317]], "relaxed_in": "r²SCAN+rVV10", "starting_structure": "a calculated one from the Open Quantum Materials Database"}, "ground_state": {"method": "r²SCAN+rVV10", "program": "dft", "energy_above_hull_meV_per_atom": 42, "magnetic_order": "antiferromagnetic"}, "notes_on_the_results": {"notes": ["The anisotropy is not settled, since second variation couldn't be solved, and self-consistent runs alone aren't made for an order of so low a symmetry. The finest k-mesh has 135 points, with a smearing of 0.05 eV.", "The remaining notes are on the crystal's structure and ground state.", "The ground state leaves out spin–orbit coupling, which is strong on Ru, and can change or remove the moments, and with them the order and any gap."]}, "run_times": {"this_calculation": ["r²SCAN single point with force-theorem magnetic anisotropy, stopped by an error (8 atoms, 135 k-points, spin-polarised): 11 s on 16 vCPUs (AMD EPYC).", "r²SCAN single point (8 atoms, 135 k-points, spin-polarised): 36 s on 4 vCPUs (Intel Xeon).", "pymatgen, Ewald sums of magnetic dipoles: 1 s on 4 vCPUs (Intel Xeon).", "Together these used 5.4 vCPU-minutes."]}}